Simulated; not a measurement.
{"formula": "PbMgGe2Cl8", "space_group": "P-1", "property": "refractive index and optical absorption", "method": {"name": "r²SCAN+rVV10 by independent particles, moved to HSE06's gap, without excitons, local fields, phonons or spin–orbit coupling", "program": "dft", "known_error": "In our tests on 54 crystals with direct gaps over 1.2 eV, it missed the refractive index measured below the gap by 3% on average, while Abbe numbers were about a quarter too high, and absorption near the edge was often only half the measured."}, "notes": ["Local fields would lower the index and the absorption most for light polarised perpendicular to its layers. In our tests on four layered semiconductors, that index less the one within the layers was 0.2 to 0.6 too high, so a large birefringence may be half the real one, and a small one many times too small or of the wrong sign. If p, d or f levels of Pb form a band edge, spin–orbit coupling mixes them, which can brighten a weak or forbidden transition, though not one that parity forbids.", "The onsets share the error of HSE06's gap. In our tests on ten halides of Tl or Pb, HSE06 without spin–orbit coupling missed the measured gap by 0.3 eV on average, either way.", "In our tests on five halides of Tl or Pb, HSE06's gap with the coupling was 0.4 to 1.0 eV narrower than the measured one.", "Coordinates of k are in the reciprocal axes of the conventional cell.", "The remaining notes are on the crystal's structure and ground state.", "Without spin–orbit coupling, the gap in r²SCAN+rVV10 of a halide of Tl or Pb is typically about 10% too narrow.", "With spin–orbit coupling a gap in r²SCAN+rVV10 is usually too narrow, so it needn't be nearer the real one than the gap without."], "caution": "Some of these results are doubtful; see the notes after them.", "values": {"refractive_index_at_long_wavelengths": 1.98, "electronic_permittivity": 3.92, "refractive_index_at_589_nm": 2.04, "refractive_index_at_589_nm_by_polarisation": {"at 39° from a": 2.0, "at 34° from b": 2.05, "at 20° from c": 2.08}, "birefringence_at_long_wavelengths": 0.073, "birefringence_at_589_nm": 0.08, "abbe_number": 22, "onset_of_direct_absorption_at_1_per_μm_eV": 4.47, "onset_above_band_gap_eV": 0.19, "onset_of_direct_absorption_at_10_per_μm_eV": 4.65, "direct_absorption_at_589_nm_per_μm": 0, "efficiency_of_an_ideal_solar_cell_0.5_μm_thick_by_direct_absorption_percent": 0.0}, "structure": {"cell": {"a": 5.865, "b": 6.824, "c": 8.005, "alpha": 91.13, "beta": 94.82, "gamma": 93.5}, "sites": [["Pb", "1a", 0, 0, 0], ["Mg", "1b", 0, 0, 0.5], ["Ge", "2i", 0.4761, 0.5793, 0.27], ["Cl", "2i", 0.2095, 0.1903, 0.2989], ["Cl", "2i", 0.2042, 0.6925, 0.4421], ["Cl", "2i", 0.3047, 0.0927, 0.7393], ["Cl", "2i", 0.2635, 0.6466, 0.0187]], "relaxed_in": "r²SCAN+rVV10", "starting_structure": "a calculated one from the Alexandria database"}, "ground_state": {"method": "r²SCAN+rVV10", "program": "dft", "energy_above_hull_meV_per_atom": 65, "magnetic_order": "none"}, "notes_on_the_results": {"notes": ["Every transition is moved up by 0.61 eV, which makes the least direct gap 4.43 eV, as in HSE06. The band gap in HSE06 is 4.29 eV, and without phonons nothing is absorbed between the two.", "The transition across r²SCAN+rVV10's least direct gap, at the zone-boundary point k = (0, 0.5, 0), is forbidden or nearly so: its Kane energy 2|p|²/m is under 0.01 eV. The first transition at that point whose mean Kane energy is 1 eV or more lies 0.44 eV higher.", "The polarisations' onsets lie close together: their spread, from where one reaches 1 per μm to where all do, is 0.05 eV.", "Up to 11 eV, the mean ε₂, smoothed by 0.1 eV, has a peak of 6.2 at 6.4 eV.", "Spin–orbit coupling, which is left out, narrows the least direct gap by 0.54 eV, and may move the onsets by as much.", "The remaining notes are on the crystal's structure and ground state.", "The crystal's relaxation moved far from the starting structure."]}, "run_times": {"this_property": ["HSE06 single point with band energies (12 atoms, 20 k-points, bands at 9 k-points): 26 s on 16 vCPUs (Intel Xeon).", "r²SCAN+rVV10 single point with independent-particle optics (12 atoms, 60 k-points, 112 bands, k·p interpolation between the k-points): 28 s on 16 vCPUs (Intel Xeon).", "r²SCAN+rVV10 single point with independent-particle optics (12 atoms, 60 k-points, 1 k-point for the optics, 29 empty bands): 19 s on 16 vCPUs (Intel Xeon).", "Together these used 19 vCPU-minutes."]}}